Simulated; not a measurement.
{"step": "SiH3Br* → SiH3* + Br*", "face": "hexagonal MoSi₂(10-11)", "about": "Part of a network of reactions for the thermal atomic layer deposition of MoSi2 on itself. The slab was cut from the crystal at rev-vdW-DF2's lattice (a = 4.612, c = 6.600 Å), and is 6.8 Å thick, with its lowest 45% of atoms held and Si outermost. In rev-vdW-DF2 it had the lowest surface energy, by only 0.7%, of 24 endings of 6 low-index faces that aren't polar, each in its smallest cell, at chemical potentials midway between those of the film's equilibria with its two neighbouring solids. In rev-vdW-DF2's tests of this slab with Cl, CO and an adatom, a finer k-mesh than the energies' moved an energy of adsorption by up to 0.02 eV (1.5%), a wider cell (where the site was the same) by 0.02 eV (1.3%), and more held layers by 0.03 eV (2.0%), where the percentages are of those energies' mean size. The solid MoSi2 of a cycle's reactions is the usual form, against which this one's static energy is +0.028 eV an atom in rev-vdW-DF2. The film is taken to be this form of the crystal, though it may grow in another, or be amorphous.", "method": "Plane-wave PAW DFT in our DFT code. rev-vdW-DF2 made the structures and vibrations, from starts that learned potentials proposed, and r²SCAN+rVV10, optB88-vdW and RPBE are single points on those structures. optB88-vdW is close kin to rev-vdW-DF2, so their agreement shows little, and RPBE has no dispersion, so it binds large fragments too weakly. A star marks what is adsorbed. Each fragment is alone in its cell on a clean face, where a film that grows is crowded and rough. Energies are electronic, with no zero-point energy unless they say so. The slab is Mo18Si42, with its lowest 27 atoms held, in a cell of 1.07 nm² by 25 Å, with a dipole correction. Its k-mesh is 2×2 shifted for structures and 3×3 for energies, which are extrapolated from a Gaussian smearing of 0.2 eV. Each energy had a search for lower electronic states. rev-vdW-DF2's also tested for a magnet, and the other methods have spin only where it found one. Wavenumbers are with the slab held still, so by the reduced mass the stretch of a bond to one of its atoms is too low, by up to about half where that atom is much the lighter. Reactants and products are each at their lowest found, and apart, from runs that aren't among those timed here. For a metal complex that any cycle doses, a whole silane, H2, O2, O3 and N2O, that is only among the forms in which it lands from the gas. Free molecules and solids were relaxed in rev-vdW-DF2 too, in cells and meshes of their own, and each method has one cutoff for them and the slab. Atoms count as bonded within 1.22 times the sum of their covalent radii plus 0.1 Å, and hollows of different stacking aren't told apart.", "search": "The learned potential PET-MAD began 18 scans and 40 guesses with the bonds half made, and refined the lowest, which it also tried at 24 other places. Another learned potential climbed from 32 copies of the lowest tops. DFT tried 3 of the lowest paths, and a lower one may exist. Moves between sites and conformers are taken to be faster than the step. One calculator jumped between all these structures, which is the likely cause of any warning on its trajectory's energy.", "known_errors": ["Against 15 barriers of small molecules on Ru, Rh, Ir and NiAl, derived from measurements (three are those of functionals that match molecular beams, one of them RPBE), the mean absolute error was 0.41 eV (46% of the mean size) in rev-vdW-DF2, 0.50 (55%) in r²SCAN+rVV10, 0.35 (39%) in optB88-vdW and 0.16 (18%) in RPBE. On average rev-vdW-DF2 put the 7 from the gas 0.56 eV (77%) too low, the 5 splittings on the surface 0.29 eV (31%) too low and the 3 recombinations 0.28 eV (22%) too high. In rev-vdW-DF2, 29 differences between them of over 0.2 eV (0.87 on average) were 58% off, and 86% had the right sign. So rev-vdW-DF2 missed our pass mark (0.2 eV and 25%, with differences under 50% off and 85% right in sign). RPBE met it. Trends between faces are barely tested. No measured case had a halogen, a precursor or a large ligand, or was on Mo or a silicide.", "A random 162 steps were searched again on PET-MAD alone, about three times as hard and from another seed. In rev-vdW-DF2 its top was over 0.1 eV lower (about 14% of a typical barrier) in 24, and that much higher in 11. Only 10 of the lower ones were converged saddles that lead to the products, and those were at most 0.5 eV lower.", "As a test of the program alone, VASP made r²SCAN+rVV10 single points on the same structures for 1099 steps of smaller fragments without spin. Its barriers differed from our DFT code's by a mean 0.004 eV (0.6% of their mean size), and by at most 0.03."], "outcome": "The top is a saddle that was converged on DFT's forces, with a negative curvature along its mode. DFT relaxations from its two sides gave the structures before and after it. Those could stop at 0.05 eV/Å, so either may be a shelf and no true minimum. The saddle's mode hardly changes the reacting Si–Br distance, so it's mainly another motion, such as a turn, a slide or an approach to the slab.", "top_above_the_reactants_eV": {"rev-vdW-DF2": 0.21, "r²SCAN+rVV10": 0.22, "optB88-vdW": 0.24, "RPBE": 0.34, "range": "0.13 eV, 51% of their mean size (0.03 eV without RPBE)"}, "top_above_the_free_molecule_eV": {"rev-vdW-DF2": -0.19, "r²SCAN+rVV10": -0.17, "optB88-vdW": -0.22, "RPBE": 0.5, "range": "0.72 eV, 267% of their mean size (0.05 eV without RPBE)", "signs": "differ, but only by RPBE's"}, "reaction_energy_eV": {"rev-vdW-DF2": -1.11, "r²SCAN+rVV10": -1.35, "optB88-vdW": -0.97, "RPBE": -0.69, "range": "0.66 eV, 64% of their mean size (0.38 eV without RPBE)", "signs": "agree"}, "rates": {"about": "By transition-state theory, at kT/h over the highest in free energy of the top and the two sides, with no tunnelling, diffusion or count of equivalent paths. Where two fragments meet, a constant is per site, and is to be multiplied by both coverages. The adsorbate's atoms vibrate harmonically on a rigid slab, with imaginary modes and those under 50 cm⁻¹ raised to that, which understates the entropy of what is loosely bound.", "°C": [200, 300, 400], "forward": {"rev-vdW-DF2_zero_point_change_to_the_top_eV": -0.02, "rev-vdW-DF2_prefactor_over_the_top_at_300_°C_per_s": "6.4e+11", "log10_rate_constant_per_s": {"rev-vdW-DF2": [9.8, 10.1, 10.4], "r²SCAN+rVV10": [9.7, 10.1, 10.3], "optB88-vdW": [9.4, 9.9, 10.1], "RPBE": [8.4, 9.0, 9.4], "range": [1.4, 1.1, 1.0], "range_without_RPBE": [0.4, 0.2, 0.3]}}, "backward": {"rev-vdW-DF2_zero_point_change_to_the_top_eV": 0.03, "rev-vdW-DF2_prefactor_over_the_top_at_300_°C_per_s": "2.0e+13", "log10_rate_constant_per_s": {"rev-vdW-DF2": [-1.1, 1.4, 3.2], "r²SCAN+rVV10": [-3.7, -0.7, 1.4], "optB88-vdW": [0.0, 2.4, 4.0], "RPBE": [2.1, 4.1, 5.4], "range": [5.8, 4.8, 4.0], "range_without_RPBE": [3.7, 3.1, 2.6]}}, "from_the_gas": {"about": "Of an ideal gas that is trapped at every collision, and then either leaves or takes this step, on 15 sites a nm².", "collisions_per_site_and_s_at_10_Pa": [7700.0, 7000.0, 6400.0], "log10_chance_per_collision": {"rev-vdW-DF2": [-1.8, -2.0, -2.1], "r²SCAN+rVV10": [-2.0, -2.1, -2.2], "optB88-vdW": [-1.5, -1.7, -1.8], "RPBE": [-9.1, -8.0, -7.2], "range": [7.6, 6.3, 5.4], "range_without_RPBE": [0.5, 0.4, 0.4]}}}, "in_rev-vdW-DF2": {"apart": {"SiH3Br*": "no bond to the slab", "Br*": "Br to 1 Mo and 1 Si", "SiH3*": "Si to 1 Mo and 1 Si; H to 1 Mo"}, "along_the_path": {"before": {"eV_against_the_top_on_the_structures_mesh": -0.2, "parting_Si1–Br5_Å": 2.25, "bonded": "no bond to the slab"}, "top": {"eV_against_the_top_on_the_structures_mesh": 0.0, "parting_Si1–Br5_Å": 2.25, "bonded": "no bond to the slab"}, "after": {"eV_against_the_top_on_the_structures_mesh": -1.12, "parting_Si1–Br5_Å": 3.49, "bonded": "Si to 1 Mo and 1 Si; H to 1 Mo and 1 Si; Br to 1 Si"}}, "at_the_top": {"bonds_to_the_slab_Å": "none, and the nearest contact is 2.33 Å", "own_bonds_Å": {"Si1–H2": 1.51, "Si1–H3": 1.49, "Si1–H4": 1.49, "Si1–Br5": 2.25}, "bader_charge_e": -0.03, "bader_charges_e": {"Si1": 2.55, "H2": -0.65, "H3": -0.64, "H4": -0.63, "Br5": -0.66}, "work_function_eV": {"clean": 5.07, "with_it": 4.84}, "largest_move_of_a_slab_atom_Å": 0.17, "wavenumbers_cm-1": "67i 21 32 68 94 198 385 578 636 798 842 894 1927 2164 2189", "structure_Å": "Si1 0.00 0.00 2.37; H2 -0.28 0.87 1.16; H3 -0.17 -1.44 2.05; H4 -0.84 0.44 3.52; Br5 2.16 0.38 2.83"}}, "notes": ["SiH3Br* is taken as it lands from the gas, with no full bond from its Si to the slab. A form with one may be much lower, and may be the one in which it lands on another face.", "Past the top further bonds part, to give SiH2* + Br* + H*, so the path doesn't end at the equation's products, and any backward rate follows only from detailed balance.", "In RPBE the reactant lies above the free molecule at this structure, so that method's rates here mean little."], "notes_on_the_results": {"doubts": ["Br* moves an atom of the slab by 0.8 Å, so it doesn't simply lie on the face as that was cut."]}, "run_times": ["a search for a fragment's poses with the learned potential PET-MAD (65 atoms): 123 s on 16 vCPUs (Intel Xeon).", "a search for a step's saddles with the learned potential PET-MAD (65 atoms): 603 s on 16 vCPUs (AMD EPYC).", "rev-vdW-DF2 search for a saddle and its ends in our DFT code, with the learned potential PET-MAD choosing the steps, 2 runs (65 atoms): 225 to 810 s each on 16 vCPUs (AMD EPYC, Intel Xeon).", "rev-vdW-DF2 relaxation of a slab in our DFT code (60 atoms): 35 s on 16 vCPUs (Intel Xeon).", "rev-vdW-DF2 single point on a slab in our DFT code, with a search for lower electronic states, 3 runs (60 to 65 atoms): 21 to 403 s each on 16 vCPUs (AMD EPYC, Intel Xeon).", "r²SCAN+rVV10 single point on a slab in our DFT code, with a search for lower electronic states, 2 runs (60 to 65 atoms): 94 to 161 s each on 16 vCPUs (Intel Xeon).", "optB88-vdW single point on a slab in our DFT code, with a search for lower electronic states, 2 runs (60 to 65 atoms): 38 to 42 s each on 16 vCPUs (Intel Xeon).", "RPBE single point on a slab in our DFT code, with a search for lower electronic states, 2 runs (60 to 65 atoms): 33 to 47 s each on 16 vCPUs (Intel Xeon).", "searches for saddles and their ends with a learned potential, and not DFT (65 atoms): 18 s on one shared H100.", "rev-vdW-DF2 force constants of an adsorbate by finite differences in our DFT code (65 atoms): 197 s on 16 vCPUs (AMD EPYC)."]}